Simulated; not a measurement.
{"formula": "ScVCo2Sb2", "space_group": "Pmn2_1", "property": "band gap under pressure", "method": {"name": "r²SCAN, from cells of slightly less and more volume with the shape and atoms relaxed, at 0 K", "program": "dft", "known_error": "In our tests of r²SCAN on nine mostly stiff crystals without moments, the gap's dE/d ln V was on average 1.0 eV from the measured one and its dE/dP 7 meV per GPa, though a soft crystal's error per GPa can be many times that."}, "notes": ["The slopes leave out spin–orbit coupling, which can change them."], "caution": "Some of these results are doubtful; see the notes after them.", "structure": {"cell": {"a": 4.186, "b": 8.305, "c": 5.901}, "sites": [["Sc", "2a", 0, 0.1247, 0], ["V", "2a", 0, 0.6245, 0.0271], ["Co", "2a", 0, 0.3886, 0.2783], ["Co", "2a", 0, 0.8507, 0.2396], ["Sb", "2a", 0, 0.1278, 0.4988], ["Sb", "2a", 0, 0.6227, 0.5309]], "relaxed_in": "r²SCAN", "starting_structure": "a calculated one from the Open Quantum Materials Database"}, "values": {"gap_slope_with_pressure_meV_per_GPa": 2.3, "gap_slope_with_log_volume_eV": -0.32, "least_direct_gap_slope_with_log_volume_eV": -0.81, "hydrostatic_bulk_modulus_GPa": 138}, "ground_state": {"method": "r²SCAN", "program": "dft", "energy_above_hull_meV_per_atom": 0, "band_gap_eV": 0.76, "band_gap_with_spin_orbit_eV": 0.75, "magnetic_order": "none"}, "notes_on_the_results": {"notes": ["With 2% less and more volume (steps of 0.02 in ln V), and the shape and atoms relaxed, the pressure changes by +2.88 and −2.63 GPa, which is a bulk modulus of 138 GPa. Each 1% of volume changes a by 0.32%, b by 0.34% and c by 0.33%.", "The r²SCAN gap changes by +6 meV when squeezed and by −6 meV when stretched, so dE/d ln V is −0.32 eV and dE/dP is 2.3 meV per GPa.", "The least direct gap changes by +16 meV when squeezed and by −16 meV when stretched, so its dE/d ln V is −0.81 eV and its dE/dP is 5.9 meV per GPa.", "A slope of under 1 eV in the volume is within the method's error, so even its sign is unsure.", "The remaining notes are on the crystal's structure and ground state.", "Without spin–orbit coupling, a narrow gap in r²SCAN of a compound of Sb, Te, Hg or Tl can be too wide as well as too narrow."]}, "run_times": {"this_property": ["r²SCAN relaxation in a fixed cell, 6 runs (12 atoms, 200 k-points): from 19 s (1 step) to 36 s (4 steps) on 16 vCPUs (AMD EPYC), summing to 3.1 min.", "r²SCAN single point with band energies, 3 runs (12 atoms, 108 k-points): from 31 s (bands at 43 k-points) to 34 s (bands at 44 k-points) on 4 vCPUs (AMD EPYC), summing to 98 s.", "Together these used 56 vCPU-minutes."]}}